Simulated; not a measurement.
{"formula": "Zr6GaSn", "space_group": "Pm-3", "property": "Bader charges", "method": {"name": "r²SCAN, with Bader's analysis of the density", "program": "our DFT code", "known_error": "In our tests on over 100 crystals, our DFT code's and VASP's mean charges of an element differed by 0.01 e in the median, and by about 0.3 e at most, in perchlorates, where our DFT code's match a calculation with all the electrons."}, "notes": ["A Bader charge is not an oxidation state: in a salt it's usually smaller, and in an alloy it also counts how the atoms share the space.", "Our own script averages the atoms' charges, and gives any maximum of the density on a bond between two like atoms of a non-metal or metalloid to those atoms.", "Electrons between the atoms, as in an electride, count as an atom's unless the density has a maximum there.", "The values leave out spin–orbit coupling."], "caution": "The crystal's structure or ground state is in some doubt; see the notes after the results.", "values": {"mean_charges_e": {"Zr": 0.55, "Ga": -1.59, "Sn": -1.71}, "mean_basin_volumes_Å3": {"Zr": 19.5, "Ga": 25.8, "Sn": 29.8}}, "structure": {"cell": {"a": 5.57}, "sites": [["Zr", "6f", 0.2459, 0, 0.5], ["Ga", "1a", 0, 0, 0], ["Sn", "1b", 0.5, 0.5, 0.5]], "relaxed_in": "r²SCAN", "starting_structure": "a calculated one from the Alexandria database"}, "ground_state": {"method": "r²SCAN", "program": "our DFT code", "energy_above_hull_meV_per_atom": 66, "magnetic_order": "ferromagnetic"}, "notes_on_the_results": {"notes": ["The remaining notes are on the crystal's structure and ground state.", "DFT often gives a metal weak moments that the real one lacks, so this one's may not be real."]}, "run_times": {"this_property": ["Our DFT code, r²SCAN single point with Bader charges (8 atoms, 500 k-points, spin-polarised): 41 s on 4 vCPUs (AMD EPYC)."]}}